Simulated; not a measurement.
{"formula": "Ba3Sc4O9", "space_group": "R-3m", "property": "Seebeck coefficient against doping and temperature", "of": {"carriers": "holes"}, "method": {"name": "Boltzmann equation at a constant relaxation time, on HSE06's bands with spin–orbit coupling, as our own script fitted them to its levels and r²SCAN's", "program": "The DFT code and BoltzTraP2 26.3.1"}, "notes": ["BoltzTraP2 interpolated the bands from 117 k-points that symmetry leaves distinct, and misses further points near the edges by about 2 meV.", "Each mass is that of one parabolic band with as many holes and the same conductivity or Seebeck coefficient.", "The values without an axis are for grains of all orientations side by side.", "While one sign of carrier conducts, the coefficient depends on how the relaxation time changes with energy, and not on its length. The second set of values has scattering in proportion to the density of states, which in doped crystals missed measurements by more, nearly always falling short, and sometimes had the wrong sign.", "Doping only moves the Fermi level in the static crystal's bands, which is crude at 10²¹ per cm³. Phonon drag and polarons are left out, and whether the crystal can be so doped or so heated isn't calculated.", "The remaining notes are on the crystal's structure and ground state.", "The gap in r²SCAN is typically 20 to 30% too narrow, by our tests."], "caution": "Some of these results are doubtful; see the notes after them.", "values": {"net_doping_per_cm3": [1e+18, 1e+19, 1e+20, 1e+21], "seebeck_coefficient_microvolt_per_K": {"300 K": [534, 337, 156, 79], "600 K": [665, 467, 279, 148], "900 K": [765, 567, 373, 206]}, "seebeck_coefficient_with_scattering_by_density_of_states_microvolt_per_K": {"300 K": [475, 280, 101, -33], "600 K": [570, 372, 178, 15], "900 K": [644, 446, 250, 72]}, "seebeck_coefficient_by_axis_microvolt_per_K": {"a": {"300 K": [535, 338, 158, 77], "600 K": [665, 468, 279, 144], "900 K": [761, 563, 369, 200]}, "c": {"300 K": [528, 331, 143, 96], "600 K": [662, 464, 278, 175], "900 K": [787, 590, 397, 240]}}, "conductivity_over_relaxation_time_1e18_per_ohm_m_s": {"300 K": [0.021, 0.21, 2.0, 11], "600 K": [0.015, 0.14, 1.4, 9.6], "900 K": [0.0097, 0.096, 0.94, 7.8]}, "conductivity_over_relaxation_time_by_axis_1e18_per_ohm_m_s": {"a": {"300 K": [0.027, 0.27, 2.5, 15], "600 K": [0.019, 0.19, 1.8, 13], "900 K": [0.012, 0.12, 1.2, 10]}, "c": {"300 K": [0.0091, 0.09, 0.84, 3.2], "600 K": [0.0058, 0.058, 0.54, 3.7], "900 K": [0.0041, 0.04, 0.39, 3.4]}}, "fermi_level_below_the_valence_band_top_eV": {"300 K": [-0.1, -0.03, 0.04, 0.17], "600 K": [-0.27, -0.15, -0.02, 0.13], "900 K": [-0.48, -0.3, -0.12, 0.08]}, "conductivity_mass_in_electron_masses": {"300 K": [1.3, 1.3, 1.4, 2.6], "600 K": [1.9, 2.0, 2.1, 2.9], "900 K": [2.9, 2.9, 3.0, 3.6]}, "seebeck_mass_in_electron_masses": {"300 K": [1.4, 1.4, 1.4, 2.7], "600 K": [1.9, 1.9, 2.0, 3.0], "900 K": [2.7, 2.7, 2.8, 3.4]}, "highest_power_factor_over_relaxation_time_1e10_W_per_m_K2_s": {"300 K": 6.8, "600 K": 21, "900 K": 33}, "doping_at_that_power_factor_per_cm3": {"300 K": 1e+21, "600 K": 1e+21, "900 K": 1e+21}, "seebeck_coefficient_at_that_power_factor_microvolt_per_K": {"300 K": 79, "600 K": 148, "900 K": 206}, "with_a_coefficient_of_at_least_100_microvolt_per_K": {"highest_power_factor_over_relaxation_time_1e10_W_per_m_K2_s": {"300 K": 4.8}, "doping_at_that_power_factor_per_cm3": {"300 K": 1e+20}, "seebeck_coefficient_at_that_power_factor_microvolt_per_K": {"300 K": 148}}, "gap_of_these_bands_eV": 4.95}, "structure": {"cell": {"a": 5.789, "c": 23.816}, "sites": [["Ba", "3a", 0, 0, 0], ["Ba", "6c", 0, 0, 0.4211], ["Sc", "6c", 0, 0, 0.1577], ["Sc", "6c", 0, 0, 0.2821], ["O", "9e", 0.5, 0, 0], ["O", "18h", 0.1614, 0.8386, 0.7769]], "relaxed_in": "r²SCAN", "starting_structure": "a calculated one, made by putting other elements into a structure from the Materials Project or the Crystallography Open Database and relaxing it with the learned potential PET-OMat"}, "ground_state": {"method": "r²SCAN", "program": "dft", "energy_above_hull_meV_per_atom": 0, "magnetic_order": "none"}, "notes_on_the_results": {"notes": ["The bands are r²SCAN's, corrected by a fit to HSE06's own levels at 35 k-points. Near the edges the fit misses a point that is left out of it by about 4 meV, on average.", "The bands have a gap of 4.95 eV, against a gap of 3.97 eV in r²SCAN with spin–orbit coupling.", "Within 0.3 eV of their top, the valence bands have maxima at the zone-boundary point k = (0, 0, 1.5) (one valley), at Γ (one valley, shared by 2 bands, 0.20 eV lower) and at Γ (one valley, 0.29 eV lower). Here k is in the reciprocal axes of the conventional cell. Valleys with a barrier of under 15 meV between them count as one.", "The highest power factor is sought among the dopings of 10¹⁷ to 10²¹ per cm³ that give the coefficient the carriers' own sign, and leave the Fermi level within 0.5 eV of the gap. At 300, 600 and 900 K it is still rising at one of those limits. At 300 K its coefficient is under 100 μV/K in size, so the carriers' own conduction of heat would leave a poor thermoelectric."], "on_the_method": {"known_error": "In our only tests with gaps over 1 eV in r²SCAN, on three oxides and TiCoSb, whose gaps reach 2.2 eV, it fell short of all 14 measured coefficients, typically by a third."}}, "run_times": {"this_property": ["r²SCAN+SOC single point with band energies, 5 runs (16 atoms, 49 k-points): from 11 s (bands at 5 k-points) to 28 s (bands at 56 k-points) on 16 vCPUs (AMD EPYC), summing to 97 s.", "Gaussian-process model of a hybrid's correction to the bands, 3 runs: 1 to 2 s each on 4 vCPUs (AMD EPYC), summing to 4 s.", "HSE06+SOC single point with band energies, 2 runs (16 atoms, 25 k-points, light settings): 2.2 min (bands at 12 k-points) and 2.6 min (bands at 18 k-points) on 16 vCPUs (AMD EPYC).", "BoltzTraP2, band interpolation and Boltzmann transport (16 atoms, 16 bands, 117 irreducible k-points): 6 s on 4 vCPUs (AMD EPYC).", "BoltzTraP2, band interpolation and search for valleys (16 atoms, 16 bands, 117 irreducible k-points): 3 s on 4 vCPUs (AMD EPYC).", "Together these used 1.7 vCPU-hours."]}}